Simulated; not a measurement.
{"formula": "NaAg2AsCl6", "space_group": "R3", "property": "effective masses", "method": {"name": "r²SCAN+rVV10 without spin–orbit coupling or phonons, as the bare bands' conductivity masses, averaged over each edge's carriers at 300 K", "program": "The DFT code and BoltzTraP2 26.3.1", "known_error": "We have no test on bands as narrow as its holes', whose masses depend strongly on the functional, and whose real carriers often hop as small polarons, while in our tests the electrons' masses of 12 semiconductors were 8% off HSE06's."}, "notes": ["A carrier's mass is the harmonic mean over directions.", "The distance to the next band is the least at one k-point, among the states within 0.1 eV of the edge.", "Coordinates of k are in the reciprocal axes of the conventional cell.", "The remaining notes are on the crystal's structure and ground state.", "r²SCAN+rVV10 puts Cu's and Ag's filled d levels too high, so such a compound's gap is typically 1 to 2 eV too narrow, and can close."], "caution": "Some of these results are doubtful; see the notes after them.", "structure": {"cell": {"a": 6.798, "c": 17.625}, "sites": [["Na", "3a", 0, 0, 0], ["Ag", "3a", 0, 0, 0.2013], ["Ag", "3a", 0, 0, 0.7286], ["As", "3a", 0, 0, 0.512], ["Cl", "9b", 0.0032, 0.711, 0.5941], ["Cl", "9b", 0.0349, 0.3377, 0.0977]], "relaxed_in": "r²SCAN+rVV10", "starting_structure": "a calculated one from the Alexandria database"}, "values": {"electron_mass_mₑ": 2.0, "electron_masses_by_direction_mₑ": {"in the ab plane": 1.6, "along c": 4.1}, "electron_density_of_states_mass_mₑ": 3.0, "effective_density_of_conduction_states_at_300_K_per_cm3": 1.3e+20, "conduction_bottom_at": "near k = (0, 0, 0.33)", "distance_to_the_next_conduction_band_eV": 0.13, "hole_mass_mₑ": 6.7, "hole_masses_by_direction_mₑ": {"in the ab plane": 7.1, "along c": 5.9}, "hole_density_of_states_mass_mₑ": 14, "effective_density_of_valence_states_at_300_K_per_cm3": 1.3e+21, "valence_top_at": "near k = (0, 0, 0.33)", "distance_to_the_next_valence_band_eV": 0.0}, "ground_state": {"method": "r²SCAN+rVV10", "program": "dft", "energy_above_hull_meV_per_atom": 62, "magnetic_order": "none"}, "notes_on_the_results": {"notes": ["HSE06 puts the conduction bottom near k = (0, 0, 0.5), so the electrons' masses may differ from these.", "HSE06 puts the valence top at zone-boundary point k = (0.5, 0, 0.5), so the holes' masses may differ from these.", "The remaining notes are on the crystal's structure and ground state.", "The crystal's relaxation moved far from the starting structure."]}, "run_times": {"this_property": ["r²SCAN+rVV10 single point with band energies, 2 runs (10 atoms, 50 k-points): 11 s (bands at 1 k-point) and 27 s (bands at 40 k-points) on 4 vCPUs (Intel Xeon).", "r²SCAN+rVV10 single point with band energies, 4 runs (10 atoms, 50 k-points): from 19 s to 31 s (both of those: bands at 320 k-points) on 16 vCPUs, summing to 1.7 min.", "BoltzTraP2, band interpolation and Boltzmann transport (10 atoms, 7 bands, 549 irreducible k-points): 5 s on 4 vCPUs (AMD EPYC).", "Together these used 30 vCPU-minutes."]}}